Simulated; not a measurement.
{"formula": "Y2CuIn", "space_group": "Fm-3m", "property": "orbital make-up of the electronic states", "method": {"name": "r²SCAN, with Löwdin's projections of the states", "program": "our DFT code", "known_error": "In our tests on 61 crystals, our DFT code and VASP agreed within 0.05 eV on a centre and 1 point on a share nine times in ten, but another choice of orbitals often changes a share by 10 to 60% of itself, and typically moves a centre by 0.1 eV, or by 0.3 for an early metal's d and 0.7 for a metal's p."}, "notes": ["Our DFT code projects the states on free atoms' orbitals, made orthogonal by Löwdin's method, and our own script averages over energy, so counts and shares are approximate.", "A shell's centre is the mean energy of the middle 80% of its filled states, over all its element's atoms, and its marks are the means around their 10% and 90% points. Its count includes its share of the bonds, so a formally empty shell has one too.", "Energies are from the Fermi level, and states are counted down to −12 eV, or −17 for Y 4d, In 5s and In 5p. A shell may have gaps between its marks, so its centre is a mean and needn't be a level. Weight in a distant band can pull a mark far out, and the centre too.", "Densities of states are of both spins, and are converged to about 5%, except beside narrow peaks and in dips. Those at the Fermi level are averaged over about 0.1 eV, so beside a steep edge they take in its tail.", "The rest of the states lies in shells that aren't named, such as most elements' outer s, or in no orbital, as between the atoms. Most metals' empty p shells aren't projected on, so their neighbours' counts and shares take in part of that weight.", "The d shell of Y is wide enough to take in part of the neighbours' states, so its weight in the filled states and at the Fermi level can be too high.", "These states are calculated without spin–orbit coupling, which would split In 5p."], "caution": "The crystal's structure or ground state is in some doubt; see the notes after the results.", "structure": {"cell": {"a": 7.28}, "sites": [["Y", "8c", 0.25, 0.25, 0.25], ["Cu", "4a", 0, 0, 0], ["In", "4b", 0.5, 0.5, 0.5]], "relaxed_in": "r²SCAN", "starting_structure": "a calculated one from the Alexandria database"}, "values": {"filled_shells": {"Y 4d": {"electrons_per_atom": 2.1, "centre_eV": -2.01, "lower_mark_eV": -4.8, "upper_mark_eV": -0.4}, "Cu 3d": {"electrons_per_atom": 9.7, "centre_eV": -2.86, "lower_mark_eV": -3.0, "upper_mark_eV": -2.4}, "In 5s": {"electrons_per_atom": 1.2, "centre_eV": -5.99, "lower_mark_eV": -6.9, "upper_mark_eV": -3.5}, "In 5p": {"electrons_per_atom": 2.7, "centre_eV": -1.89, "lower_mark_eV": -4.0, "upper_mark_eV": -0.5}}, "states_at_the_fermi_level_per_eV_per_atom": 0.61, "mean_states_per_eV_per_atom_in_ranges_from_the_fermi_level": {"−1.5 to 0 eV": 0.63, "−0.3 to 0 eV": 0.36, "0 to 0.3 eV": 0.93, "0 to 1.5 eV": 0.83}, "shares_at_the_fermi_level_percent": {"Y 4d": 80, "In 5p": 5, "Cu 3d": 4, "In 5s": 1, "the rest": 10}, "states_at_the_fermi_level_per_eV_per_atom_of_its_element": {"Y 4d": 0.97, "Cu 3d": 0.11, "In 5s": 0.016, "In 5p": 0.13}}, "ground_state": {"method": "r²SCAN", "program": "our DFT code", "energy_above_hull_meV_per_atom": 78, "magnetic_order": "none"}, "notes_on_the_results": {"notes": ["Within 1.5 eV of the Fermi level the density of states, per eV and atom and averaged over about 0.1 eV, is highest (1.38) at +1.30 eV. Within 1.5 eV of the Fermi level it is lowest (0.25) at +0.75 eV.", "The remaining notes are on the crystal's structure and ground state.", "Another structure of this formula, one from Alexandria in space group P4/mmm, lies 33 meV per atom below the crystal."]}, "run_times": {"this_property": ["Our DFT code, r²SCAN single point with density of states (4 atoms, 9×9×9 k-mesh, 16×16×16 k-mesh for the density of states): 15 s on 4 vCPUs (Intel Xeon)."]}}